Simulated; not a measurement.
{"formula": "Li3NbO4", "space_group": "I4/mmm", "property": "refractive index and optical absorption", "method": {"name": "r²SCAN by independent particles, moved to HSE06's gap, without excitons, local fields, phonons or spin–orbit coupling", "program": "dft", "known_error": "In our tests on 54 crystals with direct gaps over 1.2 eV, it missed the refractive index measured below the gap by 3% on average, while Abbe numbers were about a quarter too high, and absorption near the edge was often only half the measured."}, "notes": ["The onsets share the error of HSE06's gap. In our tests on 25 oxides of early transition metals to which it gave 2 to 4 eV, HSE06 missed the measured gap, mostly an edge of absorption, by 0.4 eV on average, and was usually too wide.", "The remaining notes are on the crystal's structure and ground state.", "The gap in r²SCAN is typically 20 to 30% too narrow, by our tests."], "structure": {"cell": {"a": 4.106, "c": 8.456}, "sites": [["Li", "2a", 0, 0, 0], ["Li", "4d", 0, 0.5, 0.25], ["Nb", "2b", 0, 0, 0.5], ["O", "4c", 0, 0.5, 0], ["O", "4e", 0, 0, 0.2741]], "relaxed_in": "r²SCAN", "starting_structure": "a calculated one from the Materials Project"}, "values": {"refractive_index_at_long_wavelengths": 2.09, "electronic_permittivity": 4.36, "refractive_index_at_589_nm": 2.15, "refractive_index_at_589_nm_by_polarisation": {"across c": 2.07, "along c": 2.3}, "birefringence_at_long_wavelengths": 0.215, "birefringence_at_589_nm": 0.232, "abbe_number": null, "onset_of_direct_absorption_at_1_per_μm_eV": 4.43, "onset_above_band_gap_eV": 1.82, "onset_of_direct_absorption_at_10_per_μm_eV": 4.55, "direct_absorption_at_589_nm_per_μm": 0, "efficiency_of_an_ideal_solar_cell_0.5_μm_thick_by_direct_absorption_percent": 0.4}, "ground_state": {"method": "r²SCAN", "program": "dft", "energy_above_hull_meV_per_atom": 62, "magnetic_order": "none"}, "notes_on_the_results": {"notes": ["Every transition is moved up by 1.03 eV, which makes the least direct gap 2.69 eV, as in HSE06. The band gap in HSE06 is 2.61 eV, and without phonons nothing is absorbed between the two.", "The transition across r²SCAN's least direct gap, at Γ, is forbidden or nearly so: its Kane energy 2|p|²/m is under 0.01 eV. The first transition at that point whose mean Kane energy is 1 eV or more lies 1.80 eV higher.", "Direct absorption that is under 1 per μm, but can still matter in a thick piece, begins at the least direct gap of 2.69 eV.", "Some polarisation reaches 1 per μm at 4.41 eV, and at 5.17 eV all of them do, a spread of 0.76 eV. By axis, it is first reached at 4.41 eV across c and 5.17 eV along c.", "Up to 10 eV, the mean ε₂, smoothed by 0.1 eV, has peaks of 8.3 at 6.1 eV, 7.4 at 6.9 eV and 2.8 at 8.4 eV.", "The mean index rises by 0.0469 from 656 to 486 nm, for an Abbe number of 24.5, which doesn't count, since the crystal absorbs at or near those wavelengths.", "Sunlight (AM1.5G) offers 4.9 mA/cm² above the band gap of 2.61 eV, of which a film 500 nm thick on a mirror, with no reflection at its front, absorbs 0.2 by direct transitions. With only the radiative loss of a perfect absorber with that gap, a film's efficiency would be 0.4%.", "The remaining notes are on the crystal's structure and ground state.", "The crystal lies 62 meV per atom above another structure of this formula, a measured one (COD 2009724) in space group I-43m."]}, "run_times": {"this_property": ["HSE06 single point with band energies (8 atoms, 147 k-points, bands at 7 k-points): 13 s on 16 vCPUs (AMD EPYC).", "r²SCAN single point with independent-particle optics, 2 runs (8 atoms, 245 k-points): 6 s (1 k-point for the optics, 16 empty bands) and 17 s (24 empty bands, k·p interpolation between the k-points) on 4 vCPUs (AMD EPYC).", "Together these used 5.0 vCPU-minutes."]}}